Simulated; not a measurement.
{"formula": "BaAlOsO6", "space_group": "P312", "property": "orbital make-up of the electronic states", "method": {"name": "r²SCAN, with Löwdin's projections of the states", "program": "our DFT code", "known_error": "In our tests on 61 crystals, our DFT code and VASP agreed within 0.05 eV on a centre and 1 point on a share nine times in ten, but another choice of orbitals often changes a share by 10 to 60% of itself, and typically moves a centre by 0.1 eV, or by 0.3 for an early metal's d and 0.7 for a metal's p."}, "notes": ["Our DFT code projects the states on free atoms' orbitals, made orthogonal by Löwdin's method, and our own script averages over energy, so counts and shares are approximate.", "A shell's centre is the mean energy of the middle 80% of its filled states, over all its element's atoms, and its marks are the means around their 10% and 90% points. Its count includes its share of the bonds, so a formally empty shell has one too.", "What a shell has below the lowest energy that is counted, as in the 2s bands of N, O and F, is left out, so its count can be short.", "Energies are from the valence-band top, and states are counted down to −12 eV, or −17 for Ba 5p. A shell may have gaps between its marks, so its centre is a mean and needn't be a level. Weight in a distant band can pull a mark far out, and the centre too.", "The shares of the highest filled and the lowest empty state are means over any states that are degenerate with them. Those within 0.3 eV can differ, since a flatter band nearby can outweigh that state.", "The rest of the states lies in shells that aren't named, such as most elements' outer s, or in no orbital, as between the atoms. Most metals' empty p shells aren't projected on, so their neighbours' counts and shares take in part of that weight.", "The empty d shell of Ba is projected on for the shares, and not for the counts.", "The d shell of Ba is wide enough to take in part of the neighbours' states, so its weight in the filled states can be too high.", "These states are calculated without spin–orbit coupling, which would split Ba 5p and Os 5d.", "The remaining notes are on the crystal's structure and ground state.", "With spin–orbit coupling a gap in r²SCAN is usually too narrow, so it needn't be nearer the real one than the gap without.", "The magnetic orders were compared without spin–orbit coupling, which is strong on Os, and can change which is lowest.", "r²SCAN can choose the wrong magnetic order, or give one to a crystal that really has none."], "caution": "The crystal's structure or ground state is in some doubt; see the notes after the results.", "values": {"filled_shells": {"Ba 5p": {"electrons_per_atom": 5.9, "centre_eV": -11.43, "lower_mark_eV": -11.5, "upper_mark_eV": -10.4}, "Al 3p": {"electrons_per_atom": 0.6, "centre_eV": -5.16, "lower_mark_eV": -7.3, "upper_mark_eV": -2.6}, "Os 5d": {"electrons_per_atom": 4.8, "centre_eV": -6.16, "lower_mark_eV": -7.3, "upper_mark_eV": -1.7}, "O 2p": {"electrons_per_atom": 5.0, "centre_eV": -3.61, "lower_mark_eV": -6.8, "upper_mark_eV": -1.8}}, "shares_within_0.3_eV_of_the_valence_band_top_percent": {"O 2p": 48, "Os 5d": 45, "Ba 5d": 2, "Al 3p": 1, "the rest": 4}, "shares_within_0.3_eV_of_the_conduction_band_bottom_percent": {"Os 5d": 48, "O 2p": 44, "Ba 5d": 2, "Al 3p": 1, "the rest": 4}, "shares_of_the_highest_filled_state_percent": {"O 2p": 52, "Os 5d": 43, "Ba 5d": 2, "Al 3p": 1, "the rest": 2}, "shares_of_the_lowest_empty_state_percent": {"Os 5d": 49, "O 2p": 42, "Ba 5d": 3, "Al 3p": 1, "the rest": 4}}, "structure": {"cell": {"a": 5.092, "c": 5.672}, "sites": [["Ba", "1a", 0, 0, 0], ["Al", "1d", "1/3", "2/3", 0.5], ["Os", "1f", "2/3", "1/3", 0.5], ["O", "6l", 0.4049, 0.0021, 0.69]], "relaxed_in": "r²SCAN", "starting_structure": "a calculated one from the Alexandria database"}, "ground_state": {"method": "r²SCAN", "program": "our DFT code", "energy_above_hull_meV_per_atom": 21, "magnetic_order": "antiferromagnetic"}, "notes_on_the_results": {"notes": ["The highest energy at which Ba 5p holds most of the states is −11.26 eV, and the next band begins 3.50 eV above that.", "The remaining notes are on the crystal's structure and ground state.", "Without a U, the gap in r²SCAN of a compound with moments on an open d shell can be several times too narrow."]}, "run_times": {"this_property": ["Our DFT code, r²SCAN single point with density of states, 2 runs (18 atoms, 7×7×7 k-mesh, 13×13×13 k-mesh for the density of states, spin-polarised): 3.9 to 6.1 min each on 16 vCPUs (Intel Xeon).", "Of these, the runs added for the analysis of the shells (methods run: r²SCAN) used 97 vCPU-minutes.", "Of these, the runs added for the analysis of the band edges (methods run: r²SCAN) used 62 vCPU-minutes.", "A calculation may also rest on runs that weren't added for it."]}}